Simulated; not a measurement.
{"step": "AlH2* + NiCl2* → AlH2Cl* + NiCl*", "face": "NiAl(100)", "about": "Part of a network of reactions for the thermal atomic layer deposition of NiAl on itself. The slab was cut from the crystal at rev-vdW-DF2's lattice (a = 2.881 Å), and is 8.6 Å thick, with its lowest 57% of atoms held and Al outermost. In rev-vdW-DF2 its surface energy is 26% above that of the lowest face that was tried, (110), at chemical potentials midway between those of the film's equilibria with its two neighbouring solids. In rev-vdW-DF2's tests of this slab with Cl, CO and an adatom, a finer k-mesh than the energies' moved an energy of adsorption by up to 0.02 eV (1.4%), a wider cell (where the site was the same) by 0.007 eV (0.4%), and more held layers by 0.03 eV (1.9%), where the percentages are of those energies' mean size.", "method": "Plane-wave PAW DFT in our DFT code. rev-vdW-DF2 made the structures and vibrations, from starts that learned potentials proposed, and r²SCAN+rVV10, optB88-vdW and RPBE are single points on those structures. optB88-vdW is close kin to rev-vdW-DF2, so their agreement shows little, and RPBE has no dispersion, so it binds large fragments too weakly. A star marks what is adsorbed. Each fragment is alone in its cell on a clean face, where a film that grows is crowded and rough. Energies are electronic, with no zero-point energy unless they say so. The slab is Al48Ni36, with its lowest 48 atoms held, in a cell of 1.00 nm² by 25 Å, with a dipole correction. Its k-mesh is 2×2 shifted for structures and 3×3 shifted for energies, which are extrapolated from a Gaussian smearing of 0.2 eV. Each energy had a search for lower electronic states. rev-vdW-DF2's also tested for a magnet, and the other methods have spin only where it found one. Wavenumbers are with the slab held still, so by the reduced mass the stretch of a bond to one of its atoms is too low, by up to about half where that atom is much the lighter. Reactants and products are each at their lowest found, and apart, from runs that aren't among those timed here. For a metal complex that any cycle doses, a whole silane, H2, O2, O3 and N2O, that is only among the forms in which it lands from the gas. Atoms count as bonded within 1.22 times the sum of their covalent radii plus 0.1 Å, and hollows of different stacking aren't told apart.", "search": "The learned potential PET-MAD began 18 scans and 40 guesses with the bonds half made, and refined the lowest, which it also tried at 24 other places. Another learned potential climbed from 32 copies of the lowest tops. DFT tried 4 of the lowest paths, and a lower one may exist. Moves between sites and conformers are taken to be faster than the step. One calculator jumped between all these structures, which is the likely cause of any warning on its trajectory's energy.", "known_errors": ["Against 15 barriers of small molecules on Ru, Rh, Ir and NiAl, derived from measurements (three are those of functionals that match molecular beams, one of them RPBE), the mean absolute error was 0.41 eV (46% of the mean size) in rev-vdW-DF2, 0.50 (55%) in r²SCAN+rVV10, 0.35 (39%) in optB88-vdW and 0.16 (18%) in RPBE. On average rev-vdW-DF2 put the 7 from the gas 0.56 eV (77%) too low, the 5 splittings on the surface 0.29 eV (31%) too low and the 3 recombinations 0.28 eV (22%) too high. In rev-vdW-DF2, 29 differences between them of over 0.2 eV (0.87 on average) were 58% off, and 86% had the right sign. So rev-vdW-DF2 missed our pass mark (0.2 eV and 25%, with differences under 50% off and 85% right in sign). RPBE met it. Trends between faces are barely tested. No measured case had a halogen, a precursor or a large ligand, or was on Mo or a silicide.", "In all 26 whole reactions that were checked against tabulated enthalpies (of metal halides, carbonyls and RuO₄), all four methods put the way from the gaseous precursor to the film too far uphill, by a mean 1.6 to 1.9 eV a molecule (47% to 57% of the mean size). Their spread doesn't show this error, and how it's shared among the steps is unknown.", "A random 162 steps were searched again on PET-MAD alone, about three times as hard and from another seed. In rev-vdW-DF2 its top was over 0.1 eV lower (about 14% of a typical barrier) in 24, and that much higher in 11. Only 10 of the lower ones were converged saddles that lead to the products, and those were at most 0.5 eV lower.", "As a test of the program alone, VASP made r²SCAN+rVV10 single points on the same structures for 1099 steps of smaller fragments without spin. Its barriers differed from our DFT code's by a mean 0.004 eV (0.6% of their mean size), and by at most 0.03."], "outcome": "The top is a saddle that was converged on DFT's forces, with a negative curvature along its mode. DFT relaxations from its two sides gave the structures before and after it. Those could stop at 0.05 eV/Å, so either may be a shelf and no true minimum.", "top_above_the_reactants_eV": {"rev-vdW-DF2": 0.38, "r²SCAN+rVV10": 0.33, "optB88-vdW": 0.46, "RPBE": 0.54, "range": "0.21 eV, 49% of their mean size (0.13 eV without RPBE)"}, "reaction_energy_eV": {"rev-vdW-DF2": 0.04, "r²SCAN+rVV10": 0.09, "optB88-vdW": 0.03, "RPBE": -0.1, "range": "0.19 eV, of values near zero (0.06 eV without RPBE)", "signs": "differ, but only by RPBE's"}, "rates": {"about": "By transition-state theory, at kT/h over the highest in free energy of the top and the two sides, with no tunnelling, diffusion or count of equivalent paths. Where two fragments meet, a constant is per site, and is to be multiplied by both coverages. The adsorbate's atoms vibrate harmonically on a rigid slab, with imaginary modes and those under 50 cm⁻¹ raised to that, which understates the entropy of what is loosely bound.", "°C": [200, 300, 400], "forward": {"rev-vdW-DF2_zero_point_change_to_the_top_eV": 0.01, "rev-vdW-DF2_prefactor_over_the_top_at_300_°C_per_s": "1.6e+12", "log10_rate_constant_per_s": {"rev-vdW-DF2": [8.0, 8.7, 9.2], "r²SCAN+rVV10": [8.6, 9.2, 9.6], "optB88-vdW": [7.2, 8.0, 8.6], "RPBE": [6.3, 7.3, 8.0], "range": [2.3, 1.9, 1.6], "range_without_RPBE": [1.4, 1.2, 1.0]}}, "backward": {"rev-vdW-DF2_zero_point_change_to_the_top_eV": -0.02, "rev-vdW-DF2_prefactor_over_the_top_at_300_°C_per_s": "9.0e+11", "log10_rate_constant_per_s": {"rev-vdW-DF2": [8.4, 9.1, 9.5], "r²SCAN+rVV10": [9.6, 10.0, 10.3], "optB88-vdW": [7.5, 8.3, 8.9], "RPBE": [5.3, 6.4, 7.3], "range": [4.3, 3.6, 3.0], "range_without_RPBE": [2.1, 1.7, 1.4]}}}, "in_rev-vdW-DF2": {"apart": {"AlH2*": "Al to 4 Al; H to 1 Al", "NiCl2*": "Ni to 4 Al and 1 Ni; Cl to 1 Al (×2)", "AlH2Cl*": "Al to 4 Al; H to 1 Al (×2)", "NiCl*": "Ni to 4 Al and 1 Ni; Cl to 1 Al"}, "along_the_path": {"before": {"eV_against_the_top_on_the_structures_mesh": -0.02, "parting_Ni4–Cl5_Å": 2.41, "forming_Al1–Cl5_Å": 2.88, "bonded": "Al to 4 Al; H to 1 Al (×2); Ni to 4 Al and 1 Ni; Cl to 1 Al (×2)"}, "top": {"eV_against_the_top_on_the_structures_mesh": 0.0, "parting_Ni4–Cl5_Å": 2.4, "forming_Al1–Cl5_Å": 2.54, "bonded": "Al to 4 Al; H to 1 Al (×2); Ni to 4 Al and 1 Ni; Cl to 1 Al (×2)"}, "after": {"eV_against_the_top_on_the_structures_mesh": -0.63, "parting_Ni4–Cl5_Å": 3.91, "forming_Al1–Cl5_Å": 2.13, "bonded": "Al to 4 Al; H to 1 Al (×2); Ni to 4 Al; Cl to 1 Al"}}, "at_the_top": {"bonds_to_the_slab_Å": {"Al1–Al(s)": [2.61, 2.77, 2.79, 2.81], "H2–Al(s)": [1.77], "H3–Al(s)": [1.73], "Ni4–Al(s)": [2.33, 2.36, 2.5, 2.52], "Ni4–Ni(s)": [2.68], "Cl5–Al(s)": [2.65], "Cl6–Al(s)": [2.27]}, "own_bonds_Å": {"Al1–H2": 1.76, "Al1–H3": 1.81, "Al1–Ni4": 2.52, "Al1–Cl5": 2.54, "Ni4–Cl5": 2.4, "Ni4–Cl6": 2.41}, "bader_charge_e": -3.01, "bader_charges_e": {"Al1": 1.27, "H2": -0.82, "H3": -0.83, "Ni4": -1.14, "Cl5": -0.73, "Cl6": -0.76}, "work_function_eV": {"clean": 4.22, "with_it": 4.57}, "d_band_centre_of_the_bonded_atoms_when_clean_eV": -1.98, "largest_move_of_a_slab_atom_Å": 0.17, "wavenumbers_cm-1": "44i 74 81 107 128 147 164 178 201 251 261 269 568 737 1050 1152 1172 1264", "structure_Å": "Al1 0.00 0.00 1.69; H2 0.37 -1.72 1.73; H3 1.79 0.22 1.70; Ni4 -2.15 1.25 1.26; Cl5 -2.27 -0.80 2.51; Cl6 -2.76 3.29 2.38; Al(s) -0.30 1.93 -0.04; Al(s) 2.18 0.25 0.01; Al(s) -2.03 -0.63 -0.12; Al(s) 0.47 -2.23 0.04; Ni(s) -2.32 1.48 -1.41; Al(s) -2.71 3.42 0.11; Al(s) -4.29 1.00 0.00"}}, "notes_on_the_results": {"doubts": ["The minimum just after the top lies 0.29 eV below the products apart, so the way back from there is that much higher."]}, "run_times": ["a search for a fragment's poses with the learned potential PET-MAD (87 atoms): 142 s on 16 vCPUs (AMD EPYC).", "a search for a step's saddles with the learned potential PET-MAD (90 atoms): 2,634 s on 16 vCPUs (Intel Xeon).", "rev-vdW-DF2 search for a saddle and its ends in our DFT code, with the learned potential PET-MAD choosing the steps, 2 runs (90 atoms): 614 to 869 s each on 16 vCPUs (Intel Xeon).", "rev-vdW-DF2 relaxation of a slab in our DFT code (84 atoms): 53 s on 16 vCPUs (Intel Xeon).", "rev-vdW-DF2 single point on a slab in our DFT code, with a search for lower electronic states, 3 runs (84 to 90 atoms): 25 to 516 s each on 16 vCPUs (AMD EPYC, Intel Xeon).", "r²SCAN+rVV10 single point on a slab in our DFT code, with a search for lower electronic states, 2 runs (84 to 90 atoms): 98 to 214 s each on 16 vCPUs (AMD EPYC, Intel Xeon).", "optB88-vdW single point on a slab in our DFT code, with a search for lower electronic states, 2 runs (84 to 90 atoms): 37 to 124 s each on 16 vCPUs (AMD EPYC, Intel Xeon).", "RPBE single point on a slab in our DFT code, with a search for lower electronic states, 2 runs (84 to 90 atoms): 35 to 58 s each on 16 vCPUs (AMD EPYC, Intel Xeon).", "searches for saddles and their ends with a learned potential, and not DFT (90 atoms): 16 s on one shared H100.", "rev-vdW-DF2 force constants of an adsorbate by finite differences in our DFT code (90 atoms): 346 s on 16 vCPUs (AMD EPYC)."]}